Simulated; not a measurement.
{"material": "amorphous Hf₄₇Zr₂₇Mg₁₆La₁₀ oxide", "family": "amorphous high-κ oxides", "design": {"base": "Hf", "second": "La", "second_percent": 10, "third": "Mg", "third_percent": 16, "fourth": "Zr", "fourth_percent": 27, "nitrogen": 0}, "nominal_atomic_percent": {"Hf": 16.85, "La": 3.58, "Mg": 5.73, "O": 64.16, "Zr": 9.68}, "method": "One cell of this glass, which learned potentials quenched from the melt and DFT then relaxed. One cell's values scatter about the glass's. Springs kept the hot anions from pairing. So fast a quench leaves more disorder than a real glass has, and the composition may really crystallise or unmix. VASP then calculated the cells in r²SCAN+rVV10 at one k-point, without spin. A cell counts as relaxed if no force is over 0.15 eV/Å. A learned potential proposes how the ions follow a strain or a field, and directions in which it slides are pinned. That can leave one cell's modulus a fifth too high. The moduli are Voigt's averages, an upper bound. Neighbours are counted within 1.32 times the cation's usual distance to its three nearest anions, and their means are over the cations. The mean bond length averages each kind of bond's median. The formation energy is from the elements' crystals and molecules, whose runs had their own cutoff and k-meshes, with no correction. The electrons' responses are plain r²SCAN's. The spectrum is of independent electrons on a finer mesh, with the empty bands raised by HSE06's shift. Tauc's line is fitted where α is 30,000 to 200,000 per cm, and no gap is given where it ends well below the cells' lowest transitions. The index is at 633 nm, from ε∞ in a finite field, with that spectrum's dispersion.", "check_against_measurements": {"summary": "Against measurements on dense films and bulk glasses of oxides and oxynitrides, this method's mean error, and its root-mean-square error in a change, were: density 1% low and 5% (45 cases); Young's modulus 18% low and 21% (29 cases); index 1% high and 3% (34 cases); dielectric constant κ 3% low and 37% (76 cases); Tauc gap 13% low and 23% (31 cases, and 1 with no value). Over amorphous materials of all sorts, they were 1% high and 2% for 50 bond lengths, and 1% high and 13% for 53 coordination numbers. No formation energy or thermal conductivity was compared.", "properties": {"density": {"bar": "met", "least_change_taken_as_resolved": "12%"}, "Young's modulus": {"bar": "missed, with an error in a change of 21% (23% among films), against a bar of 11% and 64% for predicting no change", "least_change_taken_as_resolved": "26%"}, "refractive index": {"bar": "missed, with an error in a change of 4.1% among films, against a bar of 3.5% and 19% for predicting no change", "least_change_taken_as_resolved": "7%"}, "dielectric constant κ": {"bar": "missed, with an error in a change of 37% (45% among films), against a bar of 15% and 90% for predicting no change", "least_change_taken_as_resolved": "57%"}, "Tauc gap": {"bar": "missed, with an error in a change of 23%, against a bar of 9% and 39% for predicting no change", "least_change_taken_as_resolved": "26%"}, "mean bond length": {"bar": "missed, with an error in a change of 2.7% among films, against a bar of 2% and 22% for predicting no change", "least_change_taken_as_resolved": "4%"}, "mean coordination number": {"bar": "missed, with an error in a change of 13% (15% among films), against a bar of 10% and 69% for predicting no change", "least_change_taken_as_resolved": "17%"}}}, "atoms_in_the_cell": {"Hf": 17, "La": 4, "Mg": 5, "O": 63, "Zr": 9}, "density_g_per_cm3": 7.161, "youngs_modulus_gpa": 124.974, "mean_coordination": 6.2, "mean_bond_length_angstrom": 2.148, "formation_energy_ev_per_atom": -3.627, "static_dielectric_constant": 18.226, "refractive_index": 2.036, "tauc_gap_ev": 5.417, "bulk_modulus_gpa": 107.275, "shear_modulus_gpa": 47.852, "electronic_dielectric_constant": 4.026, "hse06_gap_between_levels_at_gamma_ev": 5.146, "failures": [], "structure_from_the_learned_potential": {"cubic_cell_side_angstrom": 10.88, "positions_angstrom": {"Hf": [[1.951, 6.993, 6.395], [6.981, 6.911, 1.595], [6.609, 5.657, 9.196], [7.889, 3.775, 6.201], [8.041, 8.626, 9.982], [10.248, 1.333, 6.556], [9.313, 8.757, 2.864], [10.713, 10.039, 8.943], [0.53, 9.559, 5.088], [8.25, 0.402, 0.886], [4.0, 4.34, 6.751], [2.896, 1.104, 7.212], [1.041, 6.105, 9.232], [8.606, 1.585, 3.93], [5.654, 0.934, 9.753], [2.921, 9.91, 9.894], [4.759, 10.099, 1.885]], "La": [[1.475, 2.218, 4.114], [1.052, 5.979, 2.787], [4.655, 7.258, 4.088], [8.753, 7.388, 6.604]], "Mg": [[1.284, 10.052, 1.538], [8.34, 5.22, 3.592], [3.623, 10.384, 4.727], [5.449, 8.956, 8.347], [3.599, 3.934, 9.648]], "O": [[10.52, 4.257, 1.927], [6.778, 7.558, 8.666], [2.017, 5.051, 7.554], [1.738, 0.047, 8.474], [3.175, 6.571, 2.334], [4.282, 10.746, 8.413], [1.664, 7.732, 8.272], [2.007, 0.251, 5.444], [7.487, 5.265, 7.473], [6.836, 6.636, 3.567], [6.209, 0.372, 1.13], [4.068, 8.289, 9.677], [7.472, 1.806, 10.393], [4.883, 4.984, 8.518], [7.714, 4.913, 1.729], [4.545, 0.861, 5.848], [9.107, 5.278, 5.44], [10.636, 10.19, 6.847], [9.824, 0.951, 8.546], [8.054, 2.194, 2.027], [10.483, 5.838, 7.773], [4.921, 9.457, 3.739], [8.978, 10.805, 2.659], [5.805, 3.594, 6.044], [0.107, 6.587, 0.081], [1.024, 9.65, 10.53], [2.712, 5.659, 10.351], [5.591, 5.881, 0.301], [2.332, 2.776, 10.635], [10.096, 2.949, 4.941], [7.884, 4.228, 10.157], [0.423, 9.03, 2.981], [8.257, 1.488, 6.049], [3.481, 3.213, 5.057], [3.869, 6.236, 6.011], [9.31, 10.135, 10.491], [5.185, 3.241, 2.394], [9.485, 8.444, 8.607], [9.935, 1.707, 0.249], [1.248, 5.351, 5.023], [5.028, 2.819, 10.704], [3.565, 2.754, 8.004], [7.485, 3.44, 4.204], [3.887, 0.925, 2.992], [7.891, 8.801, 1.288], [3.063, 9.157, 1.131], [10.602, 4.045, 10.098], [1.388, 1.136, 1.827], [9.069, 8.874, 4.735], [6.434, 9.351, 6.669], [9.466, 3.253, 7.492], [0.189, 7.695, 5.757], [5.371, 8.117, 1.554], [2.549, 8.586, 5.208], [6.652, 0.934, 4.291], [2.202, 3.551, 2.261], [6.447, 1.496, 8.025], [10.425, 0.545, 4.609], [3.88, 0.446, 0.126], [1.103, 2.424, 6.704], [8.078, 6.707, 10.665], [9.37, 6.726, 2.418], [6.597, 10.001, 9.714]], "Zr": [[9.152, 2.647, 9.471], [0.668, 2.807, 0.817], [5.303, 2.5, 4.308], [6.463, 0.366, 6.383], [0.118, 4.423, 6.441], [3.564, 2.253, 1.363], [3.859, 7.042, 0.465], [6.741, 3.302, 0.992], [9.488, 5.34, 0.497]]}}, "structure_relaxed_by_dft": {"cubic_cell_side_angstrom": 10.871, "positions_angstrom": {"Hf": [[1.928, 6.969, 6.388], [6.967, 6.901, 1.605], [6.609, 5.653, 9.213], [7.867, 3.763, 6.21], [8.032, 8.625, 9.981], [10.249, 1.306, 6.542], [9.256, 8.786, 2.878], [10.714, 10.014, 8.929], [0.545, 9.552, 5.075], [8.247, 0.416, 0.864], [3.994, 4.326, 6.766], [2.893, 1.112, 7.187], [1.021, 6.089, 9.231], [8.611, 1.582, 3.916], [5.648, 0.965, 9.715], [2.921, 9.908, 9.877], [4.774, 10.089, 1.873]], "La": [[1.482, 2.24, 4.096], [0.945, 6.148, 2.868], [4.622, 7.259, 4.082], [8.729, 7.375, 6.603]], "Mg": [[1.266, 10.046, 1.529], [8.304, 5.2, 3.604], [3.633, 10.398, 4.697], [5.454, 8.959, 8.367], [3.603, 3.936, 9.651]], "O": [[10.556, 4.313, 1.939], [6.771, 7.555, 8.684], [2.004, 5.036, 7.552], [1.745, 0.036, 8.447], [3.101, 6.607, 2.341], [4.287, 10.744, 8.405], [1.626, 7.732, 8.255], [2.012, 0.243, 5.431], [7.483, 5.254, 7.484], [6.801, 6.604, 3.576], [6.206, 0.422, 1.151], [4.065, 8.28, 9.678], [7.476, 1.809, 10.367], [4.885, 4.982, 8.515], [7.713, 4.908, 1.736], [4.566, 0.841, 5.848], [9.089, 5.25, 5.432], [10.637, 10.146, 6.831], [9.843, 0.945, 8.534], [8.082, 2.206, 2.017], [10.482, 5.844, 7.743], [4.932, 9.448, 3.737], [8.979, 10.81, 2.645], [5.792, 3.609, 6.034], [0.083, 6.624, 0.071], [1.027, 9.627, 10.514], [2.705, 5.66, 10.325], [5.575, 5.863, 0.317], [2.343, 2.758, 10.616], [10.109, 2.922, 4.924], [7.896, 4.23, 10.159], [0.396, 8.985, 2.97], [8.269, 1.485, 6.034], [3.47, 3.145, 5.105], [3.842, 6.22, 6.006], [9.319, 10.127, 10.483], [5.196, 3.211, 2.405], [9.462, 8.435, 8.592], [9.943, 1.733, 0.244], [1.251, 5.307, 5.017], [5.037, 2.823, 10.685], [3.581, 2.74, 8.023], [7.475, 3.415, 4.209], [3.886, 0.905, 2.997], [7.853, 8.814, 1.29], [3.059, 9.17, 1.126], [10.624, 4.077, 10.078], [1.38, 1.134, 1.826], [9.006, 8.89, 4.749], [6.457, 9.322, 6.691], [9.457, 3.242, 7.476], [0.186, 7.643, 5.642], [5.352, 8.098, 1.565], [2.542, 8.572, 5.198], [6.662, 0.91, 4.278], [2.249, 3.517, 2.246], [6.474, 1.515, 7.989], [10.435, 0.522, 4.594], [3.905, 0.437, 0.115], [1.107, 2.407, 6.711], [8.061, 6.706, 10.669], [9.318, 6.751, 2.415], [6.593, 10.021, 9.73]], "Zr": [[9.166, 2.646, 9.458], [0.697, 2.838, 0.823], [5.304, 2.474, 4.317], [6.488, 0.341, 6.363], [0.124, 4.394, 6.442], [3.576, 2.23, 1.355], [3.834, 7.038, 0.477], [6.74, 3.296, 0.995], [9.485, 5.344, 0.507]]}}, "run_times": ["melt and quench on the learned potential PET-MAD-S 1.6 (with VASP's single points, to correct its pressure), 6 runs (98 to 103 atoms): 6,866 to 9,619 s each on 4 vCPUs (AMD EPYC).", "r²SCAN+rVV10 relaxation in VASP, 6 runs (98 to 103 atoms): 405 to 6,585 s each on 16 vCPUs (AMD EPYC, Intel Xeon).", "r²SCAN response to a field in VASP, 4 runs (98 to 103 atoms): 1,677 to 3,798 s each on 16 vCPUs (AMD EPYC, Intel Xeon).", "r²SCAN+rVV10 force constants in VASP, 4 runs (98 to 103 atoms): 494 to 1,616 s each on 16 vCPUs (AMD EPYC, Intel Xeon).", "r²SCAN+rVV10 elastic constants in VASP, 6 runs (98 to 103 atoms): 1,214 to 2,969 s each on 16 vCPUs (AMD EPYC, Intel Xeon).", "HSE06 levels in VASP, 4 runs (98 to 103 atoms): 330 to 475 s each on 16 vCPUs (AMD EPYC, Intel Xeon).", "r²SCAN optical spectrum in VASP, 4 runs (98 to 103 atoms): 862 to 1,128 s each on 16 vCPUs (AMD EPYC, Intel Xeon).", "r²SCAN response to a field in VASP (again, by damped steps, as the Born charges had missed their sum rule) (98 atoms): 1,475 s on 16 vCPUs (Intel Xeon)."]}